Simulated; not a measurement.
{"formula": "Hf2Au", "space_group": "I4/mmm", "property": "relaxed structure and ground state", "method": {"name": "optB88-vdW", "program": "VASP 6.6.1", "in_general": "The crystal is relaxed with density functional theory in VASP, a plane-wave PAW code, using optB88-vdW, a nonlocal van der Waals functional, with spin. DFT starts from a learned potential's guess (PET-MAD or PET-OMat) where that lies near the starting structure, and from the starting structure too where the guess goes far. A few collinear magnetic orders are tried wherever a moment survives, and the relaxation keeps the starting symmetry unless such an order lowers it. All this is at 0 K, for perfectly ordered crystals, without zero-point energy, spin–orbit coupling or a Hubbard U. VASP gives the energies, forces and stresses, and our own optimiser moves the atoms and the cell, with the stress corrected for the finite cutoff."}, "structure": {"cell": {"a": 3.24, "c": 11.638}, "sites": [["Hf", "4e", 0, 0, 0.3372], ["Au", "2a", 0, 0, 0]], "relaxed_in": "optB88-vdW", "starting_structure": "a measured one from the Crystallography Open Database", "before_relaxation": {"space_group": "I4/mmm", "cell": {"a": 3.231, "c": 11.606}, "sites": [["Hf", "4e", 0, 0, 0.34], ["Au", "2a", 0, 0, 0]]}}, "values": {"volume_Å3_per_atom": 20.37, "density_g_per_cm3": 15.05, "formation_energy_eV_per_atom": -0.46, "band_gap_eV": 0.0, "magnetic_order": "none"}, "measured": ["Measured at an unlisted temperature: a = 3.231 Å and c = 11.606 Å (Transactions of the Metallurgical Society of AIME 224, 195, 1962; COD 1510176). The relaxed volume is 0.8% larger. In the measured cell, the relaxed fractional coordinates put every atom within 0.04 Å of its measured place."], "notes_on_the_results": {"notes": ["Relaxed Hf₂Au: space group I4/mmm, 3 atoms in the primitive cell, 20.37 Å³ per atom, 15.05 g/cm³", "Neighbours: Hf has 4 Au at 2.97 Å and 9 Hf (4 at 3.06, 4 at 3.24 and 1 at 3.79 Å). Au has 8 Hf at 2.97 Å and 4 Au at 3.24 Å [cuboctahedron].", "Formation energy: −0.460 eV per atom, from hcp Hf (space group P6_3/mmc) and fcc Au (space group Fm-3m).", "Magnetism: no moments. No lower state came from starting with parallel spins.", "Band gap (optB88-vdW): none, so it is a metal. The density of states at the Fermi level, averaged over about 0.1 eV, is 0.39 per eV per atom."]}, "run_times": {"this_calculation": ["VASP, optB88-vdW single point, 3 runs (3 atoms, light settings): from 19 s (400 k-points) to 35 s (400 k-points, spin-polarised) on 16 vCPUs, summing to 76 s.", "The learned potential PET-OMat, finite-difference Hessian to precondition DFT's relaxation, 2 runs (3 atoms): 11 s each on 4 vCPUs (Intel Xeon).", "VASP, optB88-vdW relaxation, 2 runs (3 atoms, 3 steps): 55 s (400 k-points) and 1.9 min (1,728 k-points) on 16 vCPUs (Intel Xeon).", "VASP, optB88-vdW single point with band energies (3 atoms, 800 k-points, bands at 172 k-points): 51 s on 16 vCPUs (Intel Xeon).", "Together these used 80 vCPU-minutes."]}}